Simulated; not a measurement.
{"formula": "Ba3TiS5", "space_group": "I4/mcm", "property": "point defect", "of": {"defect": "S vacancy", "site": ["S", "4c", 0, 0, 0]}, "method": {"name": "HSE06 supercell at one k-point, with the atoms held where r²SCAN+rVV10 left them after a search in PBEsol, and corrected for its size", "program": "VASP 6.6.1, with our DFT code for the band gap and the permittivities, and pydefect 0.10.1 for the correction", "known_error": "Seven anion vacancies' levels were 0.5 eV from measured ones on average."}, "notes": ["The remaining notes are on the crystal's structure and ground state.", "The gap in r²SCAN+rVV10 is typically 20 to 30% too narrow, by our tests."], "caution": "Some of these results are doubtful; see the notes after them.", "structure": {"cell": {"a": 8.421, "c": 13.869}, "sites": [["Ba", "4a", 0, 0, 0.25], ["Ba", "8h", 0.1612, 0.6612, 0], ["Ti", "4b", 0, 0.5, 0.25], ["S", "4c", 0, 0, 0], ["S", "16l", 0.1492, 0.6492, 0.3478]], "relaxed_in": "r²SCAN+rVV10", "starting_structure": "a measured one from the Crystallography Open Database"}, "values": {"host_band_gap_eV": 2.21, "stable_charges": [2, 1, 0], "further_charges_may_be_stable": true, "transition_levels": [{"charges": "+2/+1", "above_valence_band_eV": null, "below_conduction_band_eV": null}, {"charges": "+1/0", "above_valence_band_eV": null, "below_conduction_band_eV": null}]}, "ground_state": {"method": "r²SCAN+rVV10", "program": "our DFT code", "energy_above_hull_meV_per_atom": 0, "magnetic_order": "none"}, "notes_on_the_results": {"notes": ["Charges from +2 to 0 were calculated, in a supercell of 72 atoms whose images lie 11.9 Å apart. There, at one mean-value k-point, away from Γ, VASP relaxed six defect structures with PBEsol, and then, with r²SCAN+rVV10, the best at each charge that the defect held. A relaxation stops, often at its first step in the second functional, once it is predicted to gain under 4 meV more in the first or 8 meV in the second, and that gain is counted. One that runs out of steps may have up to 50 meV left. The size correction (after Kumagai and Oba) uses a static permittivity of 14 to 24 by axis. Of two sites it is on the one that is lowest at a charge of +2, by 1.66 eV in PBEsol. Its other charges were started only there, and on another site its levels may differ.", "VASP then ran HSE06 on three of the defect's structures and on the perfect cell, with the atoms held. Those are the states that were stable in r²SCAN or might become so, and the hybrid hasn't tested any other charge. The valence-band top is the perfect cell's highest level, moved by r²SCAN's step from its k-point to the true top, and the gap of 2.2 eV is HSE06's by our DFT code.", "A carrier is widely spread in the hybrid. In so small a cell its exchange with itself and the size correction then make its level too deep, so that isn't settled.", "As the Fermi level rises through the gap, the defect's charge goes from +2 to +1, then 0. (+2/+1) isn't settled, and came out 1.87 eV above the valence-band top and 0.34 eV below the conduction-band bottom. (+1/0) isn't settled, and came out 2.11 eV above the valence-band top and 0.10 eV below the conduction-band bottom. No negative state was found to be stable in the gap.", "Counting from the valence-band top, the study from r²SCAN+rVV10's energies, in the same gap, has (+2/+1) at 1.92 eV; (+1/0) at 2.17 eV.", "At a charge of +2, its 6 nearest Ba (at first 3.16 to 3.47 Å away) move about 0.2 Å outwards, and its 8 nearest S (at first 3.84 Å away) move about 0.2 Å inwards. At a charge of +1, with one unpaired electron and 65% of the atoms' spin on eight Ti, its 6 nearest Ba (at first 3.16 to 3.47 Å away) move about 0.2 Å outwards, and its 8 nearest S (at first 3.84 Å away) move about 0.2 Å inwards. At a charge of 0, its 6 nearest Ba (at first 3.16 to 3.47 Å away) move about 0.2 Å outwards, and its 8 nearest S (at first 3.84 Å away) move about 0.2 Å inwards.", "At a charge of +1 and 0 a carrier has a wide orbital, which in so small a cell gains up to 0.07 eV too much by exchange with itself, so it may be bound that much less.", "No run was made at a negative charge, since the search stops where PBEsol shows no level of the defect's own for more electrons, so such a state isn't ruled out."]}, "run_times": {"this_property": ["Our DFT code, r²SCAN single point, 2 runs (18 atoms): 11 s (3×3×3 k-mesh) and 15 s (75 k-points) on 4 vCPUs (AMD EPYC).", "Our DFT code, r²SCAN single point with band energies (18 atoms, 3×3×3 k-mesh, bands at 38 k-points): 11 s on 16 vCPUs (AMD EPYC).", "Our DFT code, r²SCAN single point with band energies, 2 runs (18 atoms): 17 s (75 k-points, bands at 4 k-points) and 19 s (3×3×3 k-mesh, bands at 17 k-points) on 4 vCPUs (AMD EPYC).", "Our DFT code, HSE06 single point with band energies (18 atoms, 3×3×3 k-mesh, bands at 3 k-points): 1.9 min on 16 vCPUs (AMD EPYC).", "Our DFT code, r²SCAN DFPT Γ-point phonons, permittivity and Born charges with their ground state (18 atoms, 32 k-points, further k-points of its own for the field's response): 56 s on 16 vCPUs (AMD EPYC).", "pydefect, finite-size charge corrections, 8 runs: 2 to 3 s each on 4 vCPUs, summing to 19 s.", "Its runs, timed or not, include those on the perfect crystal, and the semilocal search for the defect's structures."]}}